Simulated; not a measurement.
{"formula": "Ga2Te3", "space_group": "Cc", "property": "point defect", "of": {"defect": "I on Te's site", "site": ["Te", "4a", 0.1275, 0.4176, 0.3581]}, "method": {"name": "r²SCAN+rVV10 supercell at one k-point, searched from several starting structures in PBEsol, corrected for its size, and set against HSE06's band edges", "program": "VASP 6.6.1, with our DFT code for the band edges and the permittivity, and pydefect 0.10.1 for the correction", "known_error": "Twenty donors' levels were 0.15 eV from measured ones on average, but the seven deeper than 0.1 eV were 0.4 off and the worst 1.4; formation energies were 0.5 eV off for Schottky and Frenkel pairs, nearly all in halides, and a like calculation of neutral oxygen vacancies was 0.8 eV off."}, "notes": ["Charges from +1 to −1 were calculated, in a supercell of 50 atoms whose images lie 11.7 Å apart. There, at one mean-value k-point, away from Γ, VASP relaxed 13 defect structures with PBEsol, and then, with r²SCAN+rVV10, the best at each charge that the defect held. A relaxation stops, often at its first step in the second functional, once it is predicted to gain under 4 meV more in the first or 8 meV in the second, and that gain is counted. One that runs out of steps may have up to 50 meV left. The size correction (after Kumagai and Oba) uses a static permittivity of 12.0 to 15.3 by axis. Of three sites it is on the one that is lowest at a charge of +1, by 0.44 and 0.47 eV in PBEsol. Its other charges were started only there, and on another site its levels may differ.", "I₂ is taken as no richer than at 1000 K and 1 bar, and all else is at 0 K.", "The remaining notes are on the crystal's structure and ground state.", "Without spin–orbit coupling, a narrow gap in r²SCAN+rVV10 of a compound of Sb, Te, Hg or Tl can be too wide as well as too narrow.", "With spin–orbit coupling a gap in r²SCAN+rVV10 is usually too narrow, so it needn't be nearer the real one than the gap without."], "caution": "Some of these results are doubtful; see the notes after them.", "structure": {"cell": {"a": 7.231, "b": 12.634, "c": 7.21, "beta": 108.83}, "sites": [["Ga", "4a", 0, 0.0866, 0], ["Ga", "4a", 0.0283, 0.2497, 0.5032], ["Te", "4a", 0.1275, 0.4176, 0.3581], ["Te", "4a", 0.1384, 0.2637, 0.8915], ["Te", "4a", 0.1697, 0.0772, 0.3873]], "relaxed_in": "r²SCAN+rVV10", "starting_structure": "a calculated one from the Materials Project"}, "values": {"host_band_gap_eV": 1.35, "stable_charges": [1, 0, -1], "transition_levels": [{"charges": "+1/0", "above_valence_band_eV": 1.08, "below_conduction_band_eV": 0.27}, {"charges": "0/-1", "above_valence_band_eV": 1.11, "below_conduction_band_eV": 0.24}], "formation_energy_with_fermi_level_at_valence_band_top_eV": {"+1": 0.54, "0": 1.62, "-1": 2.73}, "formation_energy_with_fermi_level_in_mid_gap_eV": 1.21, "growth_for_these_energies": {"favours_the_defect": "most", "chemical_potentials_from_elements_at_0_K_eV": {"I": -1.06, "Te": -0.19}, "in_equilibrium_with": ["I₂ gas at 1000 K and 1 bar", "solid Ga₇Te₁₀ from the Materials Project"]}, "unpaired_electrons": {"+1": 0, "0": 1, "-1": 0}, "capture_of_a_carrier": {"charge_before": 0, "captures": "hole", "zero_phonon_line_eV": 1.08, "relaxation_energy_eV": 0.39, "mean_phonon_energy_meV": 13, "huang_rhys_factor": 29.4, "classical_barrier_to_nonradiative_capture_eV": 0.3, "emission_peak_if_radiative_eV": 0.68, "emission_width_at_300_K_eV": 0.34}}, "ground_state": {"method": "r²SCAN+rVV10", "program": "our DFT code", "energy_above_hull_meV_per_atom": 0, "magnetic_order": "none"}, "notes_on_the_results": {"notes": ["Aligned by the mean electrostatic potential, HSE06's valence-band top lies 0.21 eV below r²SCAN+rVV10's, and its conduction-band bottom 0.21 eV above r²SCAN+rVV10's, whose gap is 0.93 eV with the supercell's settings. These values leave out spin–orbit coupling, which narrows the ground state's gap by 0.16 eV. Unless it is said below, a deep level stays put while those edges move, so its depth changes by that edge's shift.", "At a charge of +1, it has 2 Ga at 2.68 to 2.72 Å, where Te had 2 Ga at 2.56 Å. At a charge of 0, with one unpaired electron and 50% of the atoms' spin on one Ga and one Te, it has 2 Ga at 2.62 to 2.90 Å, where Te had 2 Ga at 2.56 Å, and lies 0.3 Å off the site. At a charge of −1, it has 2 Ga at 2.58 to 3.07 Å, where Te had 2 Ga at 2.56 Å, and lies 0.7 Å off the site.", "At a charge of 0 the defect can capture a hole from the valence-band top, which frees 1.08 eV. The atoms then move, by 5.8 amu^½ Å in mass-weighted distance, and give 0.39 eV to phonons, so the emission peaks at 0.68 eV. Of that relaxation, 0.04 eV is the correction for the cell's size, mostly for the ions' polarisation beyond it. The motion and its forces are only those within the cell. By the forces that set off that motion, the phonons' mean energy is 13 meV, and so the Huang–Rhys factor is 29. That makes the band 0.17 eV wide at half its height in the cold, and 0.34 eV at 300 K. The two states' parabolas cross 0.30 eV up, which is the classical barrier to capture without light. Any error in HSE06's gap passes into these energies. Stiff modes rule the phonons' mean energy, so the Huang–Rhys factor is a lower bound. In our tests in GaN, this method's emission peaks were 0.15 to 0.9 eV too low.", "The charge 0 is stable by only 0.01 eV, which is within this method's error, so it may not be stable at all. Only the nearest neighbours are listed, so longer bonds may be left out."]}, "run_times": {"this_property": ["Our DFT code, r²SCAN single point, 2 runs (10 atoms): 14 s (36 k-points) and 27 s (5×5×5 k-mesh) on 4 vCPUs (AMD EPYC).", "Our DFT code, r²SCAN single point with band energies (10 atoms, 36 k-points, bands at 79 k-points): 18 s on 16 vCPUs (AMD EPYC).", "Our DFT code, r²SCAN single point with band energies, 3 runs (10 atoms): from 18 s (4×4×4 k-mesh, bands at 4 k-points) to 26 s (36 k-points, bands at 46 k-points) on 4 vCPUs (AMD EPYC), summing to 68 s.", "Our DFT code, HSE06 single point with band energies (10 atoms, 60 k-points, bands at 5 k-points): 5.0 min on 16 vCPUs (AMD EPYC).", "Our DFT code, r²SCAN DFPT Γ-point phonons, permittivity and Born charges with their ground state (10 atoms, 80 k-points, 6×6×6 k-mesh for the density and further k-points of its own for the field's response): 3.9 min on 16 vCPUs (AMD EPYC).", "pydefect, finite-size charge corrections, 14 runs: 2 to 3 s each on 4 vCPUs (AMD EPYC), summing to 39 s.", "Its runs, timed or not, include those on the perfect crystal, and any on an element, but not those behind its hull of competing phases."]}}